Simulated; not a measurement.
{"formula": "Be2C", "space_group": "Fm-3m", "property": "relaxed structure and ground state", "method": {"name": "r²SCANh", "program": "dft", "in_general": "The crystal is relaxed with density functional theory in a plane-wave PAW code, using r²SCANh, a hybrid of r²SCAN with a tenth of exact exchange, with spin. DFT starts from a learned potential's guess (PET-MAD or PET-OMat) where that lies near the starting structure, and from the starting structure too where the guess goes far. A few collinear magnetic orders are tried wherever a moment survives, and the relaxation keeps the starting symmetry unless such an order lowers it. All this is at 0 K, for perfectly ordered crystals, without zero-point energy, spin–orbit coupling, a Hubbard U or long-range dispersion forces. Here r²SCAN relaxes each crystal first and searches its magnetic orders. r²SCANh then relaxes it again on a coarser k-mesh, and its energy is corrected to the usual mesh by the change that r²SCAN shows between the two. That leaves an error of about 2 meV per atom in an insulator, and up to 20 in a metal. Where both functionals give a crystal no moments and a gap of over 0.15 eV, and r²SCAN shows that the coarser mesh displaces its structure, that is corrected in the same way."}, "values": {"volume_Å3_per_atom": 6.69, "density_g_per_cm3": 2.48, "formation_energy_eV_per_atom": -0.302, "band_gap_eV": 2.04, "least_direct_gap_eV": 5.25, "magnetic_order": "none"}, "structure": {"cell": {"a": 4.314}, "sites": [["Be", "8c", 0.25, 0.25, 0.25], ["C", "4a", 0, 0, 0]], "relaxed_in": "r²SCANh", "starting_structure": "a measured one from the Crystallography Open Database", "before_relaxation": {"space_group": "Fm-3m", "cell": {"a": 4.33}, "sites": [["Be", "8c", 0.25, 0.25, 0.25], ["C", "4a", 0, 0, 0]]}}, "measured": ["Measured at an unlisted temperature: a = 4.330 Å (Wyckoff, Crystal Structures, volume 1, 1963; COD 9009053). The relaxed volume is 1.1% smaller."], "notes_on_the_results": {"notes": ["Relaxed Be₂C: space group Fm-3m, 3 atoms in the primitive cell, 6.69 Å³ per atom, 2.48 g/cm³", "Neighbours: Be has 4 C at 1.87 Å [BeC₄ tetrahedron]. C has 8 Be at 1.87 Å [CBe₈ cube]. The shortest Be–Be distance is 2.16 Å.", "Formation energy: −0.302 eV per atom, from hcp Be (space group P6_3/mmc) and graphite (space group P6_3/mmc).", "Magnetism: no moments.", "r²SCAN had relaxed the crystal to 6.72 Å³ per atom.", "Band gap (r²SCANh): 2.04 eV, indirect, from Γ to X. The least direct gap is 5.25 eV, at Γ. On this structure r²SCAN's gap is 1.53 eV, and its least direct gap is 4.66 eV."]}, "run_times": {"this_calculation": ["r²SCAN single point, 4 runs (3 atoms): from 1 s (432 k-points, spin-polarised) to 1 s (6×6×6 k-mesh) on 4 vCPUs, summing to 4 s.", "r²SCAN relaxation (3 atoms, 432 k-points, 4 steps): 2 s on 4 vCPUs (AMD EPYC).", "r²SCANh relaxation (3 atoms, 6×6×6 k-mesh, 4 steps): 8 s on 16 vCPUs (AMD EPYC).", "r²SCAN single point with band energies, 4 runs (3 atoms, 432 k-points): from 1 s (bands at 108 k-points) to 1 s (bands at 11 k-points) on 4 vCPUs (AMD EPYC), summing to 4 s.", "r²SCANh single point with band energies (3 atoms, 432 k-points, bands at 1 k-point): 3 s on 16 vCPUs (Intel Xeon).", "Together these used 3.6 vCPU-minutes."]}}